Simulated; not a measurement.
{"formula": "KSeO2F", "space_group": "P2_1/m", "property": "refractive index and optical absorption", "method": {"name": "r²SCAN by independent particles, moved to HSE06's gap, without excitons, local fields, phonons or spin–orbit coupling", "program": "dft", "known_error": "In our tests on 54 crystals with direct gaps over 1.2 eV, it missed the refractive index measured below the gap by 3% on average, while Abbe numbers were about a quarter too high, and absorption near the edge was often only half the measured."}, "notes": ["Local fields, which are strong in a molecule or a molecular ion, would lower the index most along its bonds, and can halve the birefringence.", "Coordinates of k are in the reciprocal axes of the conventional cell.", "The remaining notes are on the crystal's structure and ground state.", "The gap in r²SCAN is typically 20 to 30% too narrow, by our tests."], "structure": {"cell": {"a": 4.532, "b": 5.991, "c": 7.171, "beta": 109.75}, "sites": [["K", "2e", 0.1537, 0.25, 0.3237], ["Se", "2e", 0.4394, 0.25, 0.8477], ["O", "4f", 0.3622, 0.03, 0.7028], ["F", "2e", 0.0664, 0.25, 0.9117]], "relaxed_in": "r²SCAN", "starting_structure": "a calculated one from the Materials Project"}, "values": {"refractive_index_at_long_wavelengths": 1.63, "electronic_permittivity": 2.66, "refractive_index_at_589_nm": 1.66, "refractive_index_at_589_nm_by_polarisation": {"at 55° from c": 1.56, "at 35° from a": 1.67, "along b": 1.74}, "birefringence_at_long_wavelengths": 0.169, "birefringence_at_589_nm": 0.182, "abbe_number": 35, "onset_of_direct_absorption_at_1_per_μm_eV": 4.9, "onset_above_band_gap_eV": 0.02, "onset_of_direct_absorption_at_10_per_μm_eV": 5.04, "direct_absorption_at_589_nm_per_μm": 0, "efficiency_of_an_ideal_solar_cell_0.5_μm_thick_by_direct_absorption_percent": 0.0}, "ground_state": {"method": "r²SCAN", "program": "dft", "energy_above_hull_meV_per_atom": 0, "magnetic_order": "none"}, "notes_on_the_results": {"notes": ["Every transition is moved up by 1.03 eV, which makes the least direct gap 4.90 eV, as in HSE06. The band gap in HSE06 is 4.88 eV, and without phonons nothing is absorbed between the two.", "The transition across r²SCAN's least direct gap, at the zone-boundary point k = (0.5, 0, 0), is weak: its Kane energy 2|p|²/m is 0.80 eV, as a mean over polarisations. The first transition at that point whose mean Kane energy is 1 eV or more lies 0.63 eV higher.", "Some polarisation reaches 1 per μm at 4.90 eV, and at 5.54 eV all of them do, a spread of 0.64 eV. The first polarisation lies at 20° from a and the last along b, 90° apart.", "Up to 12 eV, the mean ε₂, smoothed, has 6 peaks, of which the lowest in energy and the most prominent are 0.96 at 5.2 eV, 1.3 at 6.1 eV, 3.0 at 7.3 eV and 2.2 at 10.2 eV.", "The onsets share the error of HSE06's gap. In our tests on crystals other than halides to which it gave 4 to 6 eV, HSE06 missed 14 measured band gaps by 0.4 eV on average, nearly always too narrow, and 28 edges of absorption by as much, either way."]}, "run_times": {"this_property": ["HSE06 single point with band energies (10 atoms, 36 k-points, bands at 7 k-points): 13 s on 16 vCPUs (AMD EPYC).", "r²SCAN single point with independent-particle optics, 2 runs (10 atoms, 90 k-points): 11 s (1 k-point for the optics, 20 empty bands) and 3.5 min (37 empty bands) on 4 vCPUs (AMD EPYC).", "Together these used 18 vCPU-minutes."]}}